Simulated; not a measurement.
{"formula": "SrGa2O4", "space_group": "P2_1/c", "property": "point defect", "of": {"defect": "interstitial Sr"}, "method": {"name": "r²SCAN supercell at one k-point, searched from several starting structures in PBEsol, relaxed in VASP, given its energies by single points in our DFT code, corrected for its size, and set against HSE06's band edges", "program": "VASP 6.6.1 for the supercells' structures, with our DFT code for their energies, our DFT code for the band edges and the permittivity, and pydefect 0.10.1 for the correction", "known_error": "This sort of defect wasn't checked systematically, but donors' levels deeper than 0.1 eV were 0.4 eV from measured ones on average, and anion vacancies' 0.6 eV; formation energies were 0.5 eV off for Schottky and Frenkel pairs, nearly all in halides, and a like calculation of neutral oxygen vacancies was 0.8 eV off. All those tests but the oxygen vacancies' had VASP's energies for the supercells, and not our DFT code's. The cells weren't relaxed again in our DFT code, which would usually change the energies only slightly."}, "notes": ["Charges from +2 to 0 were calculated, in a supercell of 112 atoms whose images lie 12.3 Å apart. There, at one mean-value k-point, away from Γ, VASP relaxed six defect structures with PBEsol, and then, with r²SCAN, the best at each charge that the defect held. A relaxation stops, often at its first step in the second functional, once it is predicted to gain under 4 meV more in the first or 8 meV in the second, and that gain is counted. One that runs out of steps may have up to 50 meV left. The size correction (after Kumagai and Oba) uses a static permittivity of 8.4 to 11.0 by axis.", "Only its likeliest places were calculated, so a lower one may have been missed. Only the nearest neighbours are listed, so longer bonds may be left out. HSE06 often makes so wide a gap too narrow, by a few tenths of an eV or, in the widest, by over 2 eV, so levels may lie further from one edge or both than is given, and one just inside the true gap may be missed. The edges' error also passes into the formation energies of charged states, and of those with a shallow or localised carrier.", "The remaining notes are on the crystal's structure and ground state.", "The gap in r²SCAN is typically 20 to 30% too narrow, by our tests."], "caution": "Some of these results are doubtful; see the notes after them.", "structure": {"cell": {"a": 8.387, "b": 8.99, "c": 10.687, "beta": 93.98}, "sites": [["Sr", "4e", 0.0041, 0.2119, 0.3692], ["Sr", "4e", 0.4639, 0.7374, 0.151], ["Ga", "4e", 0.1777, 0.0559, 0.1402], ["Ga", "4e", 0.2201, 0.5645, 0.3697], ["Ga", "4e", 0.2945, 0.1078, 0.6206], ["Ga", "4e", 0.3043, 0.5948, 0.8901], ["O", "4e", 0.0212, 0.0114, 0.8203], ["O", "4e", 0.1524, 0.2439, 0.076], ["O", "4e", 0.2173, 0.5647, 0.0419], ["O", "4e", 0.2261, 0.7495, 0.2926], ["O", "4e", 0.2594, 0.5859, 0.5395], ["O", "4e", 0.2829, 0.0792, 0.2983], ["O", "4e", 0.3516, 0.0585, 0.7859], ["O", "4e", 0.4903, 0.161, 0.5669]], "relaxed_in": "r²SCAN", "starting_structure": "a calculated one from the Materials Project"}, "values": {"host_band_gap_eV": 4.93, "stable_charges": [2, 1], "further_charges_may_be_stable": true, "transition_levels": [{"charges": "+2/+1", "above_valence_band_eV": null, "below_conduction_band_eV": null}], "formation_energy_with_fermi_level_at_valence_band_top_eV": {"+2": -6.19, "+1": null}, "formation_energy_with_fermi_level_in_mid_gap_eV": -1.25, "growth_for_these_energies": {"favours_the_defect": "most", "chemical_potentials_from_elements_at_0_K_eV": {"Sr": -2.69}, "in_equilibrium_with": ["elemental Ga", "solid Sr₃Ga₄O₉ from the Materials Project"]}, "opposite_growth": {"chemical_potentials_from_elements_at_0_K_eV": {"Sr": -5.67}, "in_equilibrium_with": ["O₂ gas at 1000 K and 1 bar", "solid SrGa₁₂O₁₉ from the Materials Project"], "adds_to_formation_energy_eV": 2.97}, "unpaired_electrons": {"+2": 0, "+1": 1}}, "ground_state": {"method": "r²SCAN", "program": "our DFT code", "energy_above_hull_meV_per_atom": 0, "magnetic_order": "none"}, "notes_on_the_results": {"notes": ["Aligned by the mean electrostatic potential, HSE06's valence-band top lies 0.77 eV below r²SCAN's, and its conduction-band bottom 0.33 eV above r²SCAN's, whose gap is 3.83 eV with the supercell's settings. Unless it is said below, a deep level stays put while those edges move, so its depth changes by that edge's shift.", "The formation energies and levels are from single points in our DFT code with r²SCAN, at the same k-point, on the structures that VASP relaxed: the perfect cell's and the defect's at a charge of +2, and also as the trapped electron distorts it. The elements' energies are our DFT code's too, as the chemical potentials are. The structures, the spins, the orbitals that decide which states count, the band masses and the relaxation that follows a capture are VASP's. So are r²SCAN's own gap and band edges above.", "It isn't known whether the defect can turn negative.", "At a charge of +2, it has 6 O at 2.44 to 2.93 Å and 1 Ga at 2.94 Å. At a charge of +1 the defect has the localised electron. 31% of its orbital is on one Ga, with 36% in all on two O nearby. The Ga's 4 bonds to O, of 1.80 to 1.89 Å, lengthen by between 0.07 and 0.19 Å. The Ga moves 0.28 Å relative to those neighbours.", "From its element at 0 K, whatever else that would form, it costs 2.69 eV less.", "The following capture's numbers are only for information, and aren't settled, since the energy of one of its two charges isn't. At a charge of +1 the defect can capture a hole from the valence-band top, which frees 4.60 eV. The atoms then move, by 3.9 amu^½ Å in mass-weighted distance, and give 1.83 eV to phonons, so the emission peaks at 2.77 eV. Of that relaxation, 0.35 eV is the correction for the cell's size, mostly for the ions' polarisation beyond it. The motion and its forces are only those within the cell. By the forces that set off that motion, the phonons' mean energy is 50 meV, and so the Huang–Rhys factor is 37. That makes the band 0.71 eV wide at half its height in the cold, and 0.82 eV at 300 K. The two states' parabolas cross 1.0 eV up, which is the classical barrier to capture without light. Any error in HSE06's gap passes into these energies.", "At a charge of +1 the electron is loosely trapped. In our tests such ones came out up to 1.1 eV deeper than in HSE06, so that charge's energy and levels aren't settled. Whether a charge more negative than +1 is stable isn't known, since that turns on an energy that this method can't give.", "These numbers aren't settled, and are only for information. With the Fermi level at the valence-band top, the formation energy came out at −1.59 eV at a charge of +1 and 3.29 eV or less at 0. A bound isn't a run's energy, but that of the next charge with a weakly bound carrier added. A localised carrier's energy is from an orbital of the distorted cell without it, and moves with its band edge from r²SCAN to HSE06. Counted from the valence-band top, the runs put the level (+2/+1) at 4.60 eV.", "O₂ is taken as no richer than at 1000 K and 1 bar, and all else is at 0 K. With the Fermi level less than 3.09 eV above the valence-band top its energy is below zero, so it would form until it had pushed the Fermi level back."]}, "run_times": {"this_property": ["Our DFT code, r²SCAN single point (56 atoms, 12 k-points): 14 s on 16 vCPUs (AMD EPYC).", "Our DFT code, r²SCAN single point, 3 runs (1 k-point): from 48 s (113 atoms, charged cell) to 1.9 min (112 atoms) on 4 vCPUs (Intel Xeon), summing to 4.2 min.", "Our DFT code, HSE06 single point (56 atoms, 8 k-points): 3.0 min on 32 vCPUs (AMD EPYC).", "Our DFT code, r²SCAN single point with band energies (56 atoms, 30 k-points, bands at 4 k-points): 21 s on 16 vCPUs (AMD EPYC).", "Our DFT code, r²SCAN single point with band energies (56 atoms, 30 k-points, bands at 12 k-points): 5.6 min on 4 vCPUs (Intel Xeon).", "Our DFT code, r²SCAN DFPT Γ-point phonons, permittivity and Born charges with their ground state (56 atoms, 12 k-points, further k-points of its own for the field's response): 7.0 min on 16 vCPUs (AMD EPYC).", "pydefect, finite-size charge corrections, 9 runs: 2 to 4 s each on 4 vCPUs (AMD EPYC), summing to 26 s.", "Its runs, timed or not, include those on the perfect crystal, and any on an element, but not those behind its hull of competing phases."]}}